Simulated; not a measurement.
{"formula": "CrPd6Zn", "space_group": "P4/mmm", "property": "relaxed structure and formation energy", "method": {"name": "r²SCAN", "program": "dft", "known_error": "On magnetic metals in our tests, it missed measured formation enthalpies by 0.08 eV per atom and volumes by 2% on average. Its competing phases and elements may have used any of our builds. Put on one zero, their energies agreed within 0.13 meV per atom in nine of ten, but about one magnetic run in fifty ended in another state."}, "notes": ["A learned potential took the relaxation's first steps, and DFT finished it. No distortion of lower symmetry was looked for, except any that an order of spins or orbitals brings, so the crystal may be unstable against one.", "The hull is built from a list of measured and predicted phases of these elements, in the same method. Most of those were relaxed by a learned potential and then loosely by DFT, which in a few left the potential's cell as it was.", "In our tests the cohesive energies of 22 transition metals missed by 0.4 eV per atom on average, and a compound carries its elements' errors in proportion.", "The states at the Fermi level are averaged over about 0.1 eV.", "A label such as Pd1 counts that element's sites, in the structure's order.", "Our list of phases has no other structure of this formula, so none was compared.", "r²SCAN puts the magnetic metals Cr, Fe and Co too low in energy beside many of their compounds, so one that has been made can seem unstable, most of all where that element is among its competing phases. In our tests, the formation energies of CoSb, Co₂P, Zr₂Co, HfCo₂, FeGe, FeSi and Cr₃Si lay about 0.1 to 0.2 eV per atom above measured ones, but those of Pt's alloys with Cr or Fe (CrPt₃, FePt, FePt₃ and Fe₃Pt) lay about as far below.", "r²SCAN can give a metal moments that are too large, or that the real one lacks, and can choose the wrong order."], "values": {"formation_energy_eV_per_atom": -0.248, "energy_above_hull_meV_per_atom": 14, "cohesive_energy_eV_per_atom": 3.94, "band_gap_eV": 0.0, "states_at_fermi_level_per_eV_per_atom": 0.98, "unenhanced_sommerfeld_coefficient_mJ_per_K2_per_mol_of_atoms": 2.31, "density_g_per_cm3": 10.74, "volume_Å3_per_atom": 14.61, "magnetic_order": "antiferromagnetic", "kind_of_order_is_decided_in_this_method": true, "net_moment_μB_per_formula_unit": 0.0, "dimensions_of_bonding": 3, "is_polar": false, "nearest_neighbours_Å": {"Cr–Pd": 2.74, "Pd–Pd": 2.74, "Pd–Zn": 2.74}, "neighbours": {"Cr": "12 Pd (8 at 2.74 and 4 at 2.75 Å) [cuboctahedron]", "Pd1": "8 Pd at 2.74 Å and 4 Cr at 2.75 Å [cuboctahedron]", "Pd2": "8 Pd at 2.74 Å and 4 Zn at 2.75 Å [cuboctahedron]", "Pd3": "8 Pd (4 at 2.74 and 4 at 2.75 Å), 2 Zn at 2.74 Å and 2 Cr at 2.74 Å [cuboctahedron]", "Zn": "12 Pd (8 at 2.74 and 4 at 2.75 Å) [cuboctahedron]"}, "shortest_distances_of_other_pairs_Å": {"Cr–Zn": 3.88, "Cr–Cr": 3.88, "Zn–Zn": 3.88}, "lowest_mixture_of_other_formulas": [{"formula": "CrPd3", "space_group": "Pm-3m", "share_of_atoms": 0.4, "formation_energy_eV_per_atom": -0.161, "structure_is_from": "the Materials Project"}, {"formula": "Pd2Zn", "space_group": "Pnma", "share_of_atoms": 0.375, "formation_energy_eV_per_atom": -0.48, "structure_is_from": "the Materials Project"}, {"formula": "CrPd8", "space_group": "I4/mmm", "share_of_atoms": 0.225, "formation_energy_eV_per_atom": -0.078, "structure_is_from": "OQMD"}], "energy_above_that_mixture_meV_per_atom": 14}, "structure": {"cell": {"a": 3.883, "c": 7.755}, "sites": [["Cr", "1a", 0, 0, 0], ["Pd", "1c", 0.5, 0.5, 0], ["Pd", "1d", 0.5, 0.5, 0.5], ["Pd", "4i", 0, 0.5, 0.2501], ["Zn", "1b", 0, 0, 0.5]], "relaxed_in": "r²SCAN", "before_relaxation": {"source": "a calculated one from the Alexandria database", "space_group": "P4/mmm", "cell": {"a": 3.901, "c": 7.839}, "sites": [["Cr", "1a", 0, 0, 0], ["Pd", "1c", 0.5, 0.5, 0], ["Pd", "1d", 0.5, 0.5, 0.5], ["Pd", "4i", 0, 0.5, 0.2467], ["Zn", "1b", 0, 0, 0.5]]}}, "notes_on_the_results": {"notes": ["The formation energy is relative to antiferromagnetic bcc Cr, fcc Pd (ferromagnetic in r²SCAN, unlike the real metal; the moments lower that metal by about 10 meV per Pd atom) and hcp Zn."]}, "run_times": {"relaxation_and_ground_state": ["The learned potential PET-OMat, first guess at the structure, which DFT may not use (8 atoms): 10 s on 4 vCPUs (AMD EPYC).", "r²SCAN single point, 9 runs (spin-polarised): from 16 s (8 atoms, 72 k-points) to 50 s (8 atoms, 810 k-points) on 4 vCPUs (Intel Xeon), summing to 4.0 min.", "r²SCAN single point, 3 runs (16 atoms, spin-polarised): from 18 s (150 k-points, light settings) to 25 s (392 k-points) on 16 vCPUs (Intel Xeon), summing to 61 s.", "r²SCAN relaxation, 2 runs (spin-polarised): 13 s (8 atoms, 300 k-points, 6 steps) and 32 s (16 atoms, 392 k-points, 4 steps) on 16 vCPUs (Intel Xeon).", "r²SCAN single point with band energies (16 atoms, 392 k-points, bands at 99 k-points, spin-polarised): 81 s on 16 vCPUs (Intel Xeon).", "Together these used 67 vCPU-minutes."]}}